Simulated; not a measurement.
{"material": "amorphous Ta₄₇W₂₀Ti₁₁Te₂₂ oxide", "family": "optical oxide films and glasses", "design": {"base": "Ta", "second": "Te", "second_percent": 22, "third": "Ti", "third_percent": 11, "fourth": "W", "fourth_percent": 20}, "nominal_atomic_percent": {"O": 70.89, "Ta": 13.68, "Te": 6.4, "Ti": 3.2, "W": 5.82}, "method": "One cell of this glass, which learned potentials quenched from the melt and DFT then relaxed. One cell's values scatter about the glass's. Springs kept the hot anions from pairing. So fast a quench leaves more disorder than a real glass has, and the composition may really crystallise or unmix. VASP then calculated the cells in r²SCAN+rVV10 at one k-point, without spin. A cell counts as relaxed if no force is over 0.15 eV/Å. A learned potential proposes how the ions follow a strain or a field, and directions in which it slides are pinned. That can leave one cell's modulus a fifth too high. The moduli are Voigt's averages, an upper bound. Neighbours are counted within 1.32 times the cation's usual distance to its three nearest anions, and their means are over the cations. The mean bond length averages each kind of bond's median. The formation energy is from the elements' crystals and molecules, whose runs had their own cutoff and k-meshes, with no correction. The electrons' responses are plain r²SCAN's. The spectrum is of independent electrons on a finer mesh, with the empty bands raised by HSE06's shift. Tauc's line is fitted where α is 30,000 to 200,000 per cm, and no gap is given where it ends well below the cells' lowest transitions. The index is at 633 nm, from ε∞ in a finite field, with that spectrum's dispersion.", "check_against_measurements": {"summary": "Against measurements on dense films and bulk glasses of oxides and oxynitrides, this method's mean error, and its root-mean-square error in a change, were: density 1% low and 5% (45 cases); Young's modulus 18% low and 21% (29 cases); index 1% high and 3% (34 cases); dielectric constant κ 3% low and 37% (76 cases); Tauc gap 13% low and 23% (31 cases, and 1 with no value). Over amorphous materials of all sorts, they were 1% high and 2% for 50 bond lengths, and 1% high and 13% for 53 coordination numbers. No formation energy or thermal conductivity was compared.", "properties": {"density": {"bar": "met", "least_change_taken_as_resolved": "12%"}, "Young's modulus": {"bar": "missed, with an error in a change of 21% (23% among films), against a bar of 11% and 64% for predicting no change", "least_change_taken_as_resolved": "26%"}, "refractive index": {"bar": "missed, with an error in a change of 4.1% among films, against a bar of 3.5% and 19% for predicting no change", "least_change_taken_as_resolved": "7%"}, "dielectric constant κ": {"bar": "missed, with an error in a change of 37% (45% among films), against a bar of 15% and 90% for predicting no change", "least_change_taken_as_resolved": "57%"}, "Tauc gap": {"bar": "missed, with an error in a change of 23%, against a bar of 9% and 39% for predicting no change", "least_change_taken_as_resolved": "26%"}, "mean bond length": {"bar": "missed, with an error in a change of 2.7% among films, against a bar of 2% and 22% for predicting no change", "least_change_taken_as_resolved": "4%"}, "mean coordination number": {"bar": "missed, with an error in a change of 13% (15% among films), against a bar of 10% and 69% for predicting no change", "least_change_taken_as_resolved": "17%"}}}, "atoms_in_the_cell": {"O": 73, "Ta": 14, "Te": 7, "Ti": 3, "W": 6}, "density_g_per_cm3": 6.464, "youngs_modulus_gpa": 68.802, "mean_coordination": 5.133, "mean_bond_length_angstrom": 1.93, "formation_energy_ev_per_atom": -2.473, "static_dielectric_constant": 19.516, "refractive_index": 2.117, "tauc_gap_ev": 4.187, "bulk_modulus_gpa": 51.319, "shear_modulus_gpa": 26.948, "electronic_dielectric_constant": 4.255, "hse06_gap_between_levels_at_gamma_ev": 3.912, "failures": [], "structure_from_the_learned_potential": {"cubic_cell_side_angstrom": 11.558, "positions_angstrom": {"O": [[5.291, 8.062, 3.589], [1.214, 3.415, 0.322], [3.873, 3.269, 0.909], [2.132, 8.424, 9.841], [8.346, 10.263, 4.755], [3.801, 9.851, 7.893], [2.276, 4.735, 2.48], [10.926, 7.21, 7.105], [2.7, 7.399, 2.272], [10.47, 1.505, 9.466], [0.598, 11.433, 2.122], [1.271, 0.674, 4.838], [10.199, 3.57, 4.768], [9.617, 10.9, 7.147], [2.877, 3.283, 7.174], [6.599, 3.808, 5.379], [7.638, 1.991, 0.586], [5.171, 0.509, 1.012], [9.811, 3.719, 0.513], [3.826, 7.387, 11.558], [6.66, 6.285, 5.007], [9.993, 10.1, 2.345], [6.393, 9.125, 8.781], [3.139, 11.096, 2.864], [6.629, 11.089, 10.588], [2.582, 0.901, 0.572], [10.969, 9.08, 0.125], [7.327, 10.801, 2.112], [1.648, 6.134, 4.631], [11.09, 4.123, 9.187], [8.594, 1.971, 7.019], [6.885, 11.329, 7.161], [6.791, 6.506, 10.332], [6.467, 7.249, 1.179], [1.146, 5.328, 7.353], [2.104, 9.629, 0.872], [10.762, 1.514, 0.833], [10.741, 9.333, 5.307], [9.745, 4.735, 7.25], [7.952, 8.431, 3.152], [3.996, 2.979, 9.974], [5.51, 3.685, 7.657], [0.01, 6.713, 9.736], [3.978, 5.824, 6.558], [5.463, 2.796, 3.083], [6.62, 6.134, 7.623], [9.199, 6.85, 0.275], [0.409, 11.222, 10.797], [8.387, 8.773, 10.227], [11.355, 7.814, 3.06], [11.277, 4.979, 2.541], [4.571, 11.349, 5.442], [9.419, 7.059, 4.647], [3.831, 4.212, 4.588], [0.247, 2.26, 3.071], [2.856, 2.216, 3.097], [0.815, 6.65, 0.784], [10.632, 9.124, 8.95], [3.979, 10.311, 10.562], [4.563, 0.968, 7.905], [4.811, 5.48, 2.279], [11.244, 2.252, 6.983], [4.804, 9.39, 1.473], [8.397, 8.404, 7.307], [7.161, 1.156, 4.696], [9.137, 11.541, 11.477], [8.128, 5.515, 2.535], [1.824, 1.747, 9.564], [9.213, 6.57, 9.085], [5.839, 9.112, 6.003], [1.293, 3.444, 5.196], [10.096, 0.914, 4.93], [8.572, 2.982, 9.646]], "Ta": [[2.048, 7.927, 0.195], [8.581, 0.351, 5.892], [11.398, 3.373, 1.547], [10.113, 8.97, 7.122], [3.734, 10.813, 0.91], [10.788, 10.959, 0.841], [7.477, 7.262, 8.792], [4.725, 7.47, 1.979], [2.464, 4.892, 5.802], [9.24, 2.083, 11.22], [1.025, 6.412, 2.775], [9.745, 3.01, 8.103], [9.821, 8.789, 3.762], [10.185, 7.887, 10.477]], "Te": [[0.519, 0.483, 9.134], [6.685, 9.728, 3.663], [3.999, 8.762, 9.483], [8.331, 5.53, 4.401], [5.633, 2.256, 4.89], [7.586, 5.863, 0.571], [7.777, 10.397, 9.297]], "Ti": [[5.723, 5.299, 6.27], [2.653, 2.421, 11.251], [6.928, 0.271, 0.731]], "W": [[1.836, 0.75, 3.169], [11.364, 2.372, 5.114], [5.233, 10.521, 6.804], [3.89, 3.941, 2.581], [11.169, 5.699, 8.204], [4.184, 2.663, 8.21]]}}, "structure_relaxed_by_dft": {"cubic_cell_side_angstrom": 11.449, "positions_angstrom": {"O": [[5.133, 8.368, 3.168], [1.194, 3.515, 0.342], [3.811, 3.289, 0.998], [2.104, 8.391, 9.397], [8.515, 10.186, 4.698], [3.809, 9.744, 7.679], [2.25, 4.583, 2.742], [11.09, 7.259, 7.24], [2.751, 7.217, 2.644], [10.399, 1.504, 9.437], [0.547, 11.214, 2.236], [1.385, 0.605, 4.857], [10.338, 3.67, 4.876], [9.758, 10.906, 7.085], [2.923, 3.255, 7.323], [6.657, 3.72, 5.473], [7.44, 1.885, 0.585], [4.911, 0.481, 0.887], [9.649, 3.637, 0.602], [3.314, 7.126, 0.016], [6.443, 6.147, 4.68], [9.781, 9.907, 2.257], [6.381, 9.076, 8.467], [3.076, 10.844, 2.77], [6.407, 11.057, 10.237], [2.339, 1.006, 0.81], [10.964, 8.849, 0.196], [7.031, 10.437, 1.79], [1.548, 6.03, 4.842], [10.937, 4.182, 9.342], [8.601, 1.977, 6.969], [6.975, 11.178, 6.983], [6.705, 6.367, 10.012], [6.211, 7.097, 0.944], [1.195, 5.225, 7.51], [1.959, 9.334, 0.686], [10.607, 1.453, 0.949], [10.778, 9.17, 5.26], [9.787, 4.736, 7.241], [7.804, 8.316, 3.174], [4.088, 2.764, 10.029], [5.546, 3.733, 7.73], [0.067, 6.796, 9.906], [3.957, 5.871, 6.709], [5.577, 2.888, 3.12], [6.707, 6.129, 7.26], [8.949, 6.78, 0.242], [0.401, 11.071, 10.739], [8.154, 8.751, 10.128], [11.264, 7.747, 3.08], [11.128, 4.896, 2.639], [4.66, 11.223, 5.283], [9.274, 6.917, 4.592], [4.032, 4.3, 4.781], [0.433, 2.244, 3.083], [3.076, 2.102, 3.256], [0.911, 6.439, 0.961], [10.476, 9.172, 8.993], [3.412, 10.674, 10.232], [4.71, 0.937, 7.758], [4.725, 5.475, 2.274], [11.263, 2.243, 7.045], [4.569, 9.217, 0.83], [8.478, 8.371, 7.167], [7.255, 1.184, 4.581], [9.038, 11.392, 11.303], [7.965, 5.494, 2.357], [1.756, 1.772, 9.602], [9.19, 6.573, 8.977], [5.871, 8.95, 5.806], [1.552, 3.314, 5.249], [10.154, 0.992, 4.825], [8.454, 2.931, 9.592]], "Ta": [[1.54, 7.742, 11.24], [8.657, 0.331, 5.759], [11.287, 3.363, 1.591], [10.192, 8.96, 7.082], [3.41, 10.669, 0.808], [10.685, 10.848, 0.896], [7.398, 7.225, 8.531], [4.432, 7.393, 1.708], [2.496, 4.879, 5.974], [9.086, 2.009, 11.172], [1.051, 6.343, 2.932], [9.68, 2.973, 8.098], [9.688, 8.684, 3.771], [9.916, 7.889, 10.414]], "Te": [[0.536, 0.467, 9.097], [6.535, 9.639, 3.501], [3.878, 9.018, 9.444], [8.173, 5.433, 4.204], [5.71, 2.212, 4.877], [7.375, 5.736, 0.432], [7.717, 10.36, 9.101]], "Ti": [[5.589, 5.227, 6.05], [2.602, 2.442, 11.231], [6.62, 0.214, 0.561]], "W": [[1.879, 0.734, 3.172], [11.427, 2.39, 5.174], [5.302, 10.367, 6.646], [3.909, 3.901, 2.683], [11.074, 5.673, 8.278], [4.297, 2.604, 8.24]]}}, "run_times": ["melt and quench on the learned potential PET-MAD-S 1.6 (with VASP's single points, to correct its pressure), 6 runs (100 to 103 atoms): 7,285 to 11,240 s each on 4 vCPUs (AMD EPYC).", "r²SCAN+rVV10 relaxation in VASP, 6 runs (100 to 103 atoms): 661 to 3,902 s each on 16 vCPUs (AMD EPYC, Intel Xeon).", "r²SCAN response to a field in VASP, 4 runs (100 to 103 atoms): 2,985 to 5,094 s each on 16 vCPUs (AMD EPYC).", "r²SCAN response to a field in VASP (again, by damped steps, as the Born charges had missed their sum rule) (100 atoms): 3,833 s on 16 vCPUs (AMD EPYC).", "r²SCAN+rVV10 force constants in VASP, 4 runs (100 to 103 atoms): 685 to 2,546 s each on 16 vCPUs (AMD EPYC).", "r²SCAN+rVV10 elastic constants in VASP, 6 runs (100 to 103 atoms): 1,175 to 1,677 s each on 16 vCPUs (AMD EPYC, Intel Xeon).", "HSE06 levels in VASP, 4 runs (100 to 103 atoms): 256 to 308 s each on 16 vCPUs (AMD EPYC, Intel Xeon).", "r²SCAN optical spectrum in VASP, 4 runs (100 to 103 atoms): 592 to 1,199 s each on 16 vCPUs (AMD EPYC, Intel Xeon)."]}